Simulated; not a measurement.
{"formula": "CaSi(BO3)2", "space_group": "R-3", "property": "point defect", "of": {"defect": "Si on B's site"}, "method": {"name": "HSE06 supercell at one k-point, with the atoms held where r²SCAN left them after a search in PBEsol, and corrected for its size", "program": "VASP 6.6.1, with our DFT code for the band gap and the permittivities, and pydefect 0.10.1 for the correction"}, "notes": ["Charges from +1 to −1 were calculated, in a supercell of 110 atoms whose images lie 10.6 Å apart. There, at one mean-value k-point, away from Γ, VASP relaxed ten defect structures with PBEsol, and then, with r²SCAN, the best at each charge that the defect held. A relaxation stops, often at its first step in the second functional, once it is predicted to gain under 4 meV more in the first or 8 meV in the second, and that gain is counted. One that runs out of steps may have up to 50 meV left. The size correction (after Kumagai and Oba) uses a static permittivity of 7.3 to 9.0 by axis.", "Only the nearest neighbours are listed, so longer bonds may be left out.", "The remaining notes are on the crystal's structure and ground state.", "The gap in r²SCAN is typically 20 to 30% too narrow, by our tests."], "caution": "Some of these results are doubtful; see the notes after them.", "values": {"host_band_gap_eV": 7.85, "stable_charges": [1, -1], "transition_levels": [{"charges": "+1/-1", "above_valence_band_eV": 5.9, "below_conduction_band_eV": 1.95}]}, "structure": {"cell": {"a": 4.616, "c": 15.314}, "sites": [["Ca", "3a", 0, 0, 0], ["Si", "3b", 0, 0, 0.5], ["B", "6c", 0, 0, 0.2307], ["O", "18f", 0.0102, 0.4048, 0.9016]], "relaxed_in": "r²SCAN", "starting_structure": "a calculated one from the Open Quantum Materials Database"}, "ground_state": {"method": "r²SCAN", "program": "our DFT code", "energy_above_hull_meV_per_atom": 68, "magnetic_order": "none"}, "notes_on_the_results": {"notes": ["VASP then ran HSE06 on three of the defect's structures and on the perfect cell, with the atoms held. Those are the states that were stable in r²SCAN or might become so, and the hybrid hasn't tested any other charge. The valence-band top is the perfect cell's highest level, moved by r²SCAN's step from its k-point to the true top, and the gap of 7.9 eV is HSE06's by our DFT code.", "As the Fermi level rises through the gap, the defect's charge goes from +1 to −1. (+1/−1) lies 5.90 eV above the valence-band top and 1.95 eV below the conduction-band bottom. It takes more than one electron at once (negative U), and there the charge 0 lies 0.29 eV higher.", "Counting from the valence-band top, the study from r²SCAN's energies, in the same gap, has (+1/−1) at 5.84 eV.", "At a charge of +1, it has 5 O at 1.66 to 2.00 Å, where B had 3 O at 1.37 Å, and lies 0.6 Å off the site. At a charge of −1, it has 3 O at 1.66 Å, where B had 3 O at 1.37 Å, and lies 0.6 Å off the site.", "HSE06 often makes so wide a gap too narrow, by a few tenths of an eV or, in the widest, by over 2 eV, so levels may lie further from one edge or both than is given, and one just inside the true gap may be missed."], "on_the_method": {"known_error": "This sort of defect wasn't checked systematically, but donors' levels deeper than 0.1 eV were 0.3 eV from measured ones on average, and anion vacancies' 0.5 eV."}}, "run_times": {"this_property": ["Our DFT code, r²SCAN single point (10 atoms, 100 k-points): 5 s on 4 vCPUs (AMD EPYC).", "Our DFT code, HSE06 single point with band energies (10 atoms, 4×4×4 k-mesh, bands at 2 k-points): 29 s on 16 vCPUs (AMD EPYC).", "Our DFT code, r²SCAN single point with band energies (10 atoms, 200 k-points, bands at 4 k-points): 9 s on 4 vCPUs (AMD EPYC).", "Our DFT code, r²SCAN DFPT Γ-point phonons, permittivity and Born charges with their ground state (10 atoms, 100 k-points, further k-points of its own for the field's response): 13 s on 16 vCPUs (AMD EPYC).", "pydefect, finite-size charge corrections, 11 runs: 2 to 3 s each on 4 vCPUs, summing to 28 s.", "Its runs, timed or not, include those on the perfect crystal, and the semilocal search for the defect's structures."]}}